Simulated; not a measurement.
{"formula": "Y3Ru2Ge4", "space_group": "C2/m", "property": "electric field gradients and quadrupole couplings", "method": {"name": "r²SCAN", "program": "dft", "known_error": "In our tests on 74 crystals, 83 quadrupole couplings of various elements lay typically 10% from the measured ones, and within 25% four times in five, though small ones can be far off."}, "notes": ["The gradients are for atoms at rest. Vzz is the tensor's principal value of largest size. A coupling is the size of eQVzz/h, for the isotope's tabulated quadrupole moment Q (Stone, IAEA, INDC(NDS)-0833, 2021). A site's number counts its element's sites in the structure's order."], "caution": "Some of these results are doubtful; see the notes after them.", "structure": {"cell": {"a": 10.734, "b": 4.311, "c": 8.148, "beta": 109.37}, "sites": [["Y", "2a", 0, 0, 0], ["Y", "4i", 0.3781, 0, 0.3034], ["Ru", "4i", 0.3177, 0, 0.6399], ["Ge", "4i", 0.096, 0, 0.4043], ["Ge", "4i", 0.2863, 0, 0.9211]], "relaxed_in": "r²SCAN", "starting_structure": "a calculated one from the Alexandria database"}, "values": {"sites": {"Y1": {"Vzz_1e21_V_per_m2": 1.25, "asymmetry": 0.9}, "Y2": {"Vzz_1e21_V_per_m2": -4.97, "asymmetry": 0.22}, "Ru": {"Vzz_1e21_V_per_m2": 4.62, "asymmetry": 0.28, "isotope": "101Ru", "quadrupole_coupling_size_MHz": 51.4, "highest_NQR_line_MHz": 15.2}, "Ge1": {"Vzz_1e21_V_per_m2": 10.6, "asymmetry": 0.94, "Vzz_axis": "at 67° to its shortest bond (to Ru)", "isotope": "73Ge", "quadrupole_coupling_size_MHz": 50.3, "highest_NQR_line_MHz": 7.74}, "Ge2": {"Vzz_1e21_V_per_m2": -11.8, "asymmetry": 0.57, "Vzz_axis": "at 42° to its shortest bond (to Ru)", "isotope": "73Ge", "quadrupole_coupling_size_MHz": 55.9, "highest_NQR_line_MHz": 9.06}}}, "ground_state": {"method": "r²SCAN", "program": "dft", "energy_above_hull_meV_per_atom": 3, "magnetic_order": "none"}, "notes_on_the_results": {"notes": ["By Löwdin's projections, Ge1's p orbital along the axis of Vzz holds 0.90 electrons, and the two across it 1.03 each on average; Ge2's p orbital along the axis of Vzz holds 1.11 electrons, and the two across it 0.93 each on average. These counts move charge from anions to cations, so they compare only between sites with like neighbours, and to about 0.03 electron. In our tests an imbalance of under 0.2 electron followed the gradient poorly.", "At Y1, Y2 and Ru, a coarser mesh of k-points may change the gradient by up to a quarter, or by 0.04 × 10²¹ V/m² where it is small.", "Where the asymmetry is near 1, Vzz's sign and axis say little."]}, "run_times": {"this_property": ["r²SCAN single point with electric field gradients, 2 runs (9 atoms): 23 s (1,200 k-points) and 32 s (2,304 k-points) on 16 vCPUs (AMD EPYC).", "r²SCAN single point (9 atoms, 480 k-points): 14 s on 16 vCPUs (AMD EPYC).", "Together these used 18 vCPU-minutes."]}}